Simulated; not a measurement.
{"property": "core-level binding energies and their shifts (XPS)", "surface": "Ru(0001), with a quarter layer of O in hcp hollows (2×2)", "species": "What this step leaves on the surface.", "step": "Dissociative adsorption, on Ru(0001), with a quarter layer of O in hcp hollows (2×2): Ru(dmbd)(CO)₃ dissociates at its bond to CO", "equation": "Ru(dmbd)(CO)₃ → Ru(dmbd)(CO)₂* + CO*", "notation": "A star marks what is bound to the surface. dmbd is 2,3-dimethylbutadiene and CO is carbonyl.", "molecules": ["Ru(dmbd)(CO)₃, tricarbonyl(2,3-dimethylbutadiene)ruthenium"], "structure_from": "r²SCAN+rVV10 in our DFT code relaxed it, after a search with a learned potential. In that functional the step's energy is -4.04 eV, where a negative one is downhill. That doesn't show that the step occurs, and the product may have lower forms.", "series": ["Core levels after a step on several surfaces: Ru(dmbd)(CO)₃ dissociates at its bond to CO, changing the surface"], "slab": "The slab was cut from the bulk crystal, with 4 atomic layers. The lowest 2 are held at the bulk's places. Here its cell has 65 Ru, 7 O, 9 C and 10 H in all, on 1.01 nm², which makes 0.99 of the added species per nm².", "definition": "A binding energy is the energy that takes one electron out of that atom's core shell, with the other electrons relaxed and the nuclei held, as in the main line of an X-ray photoelectron spectrum (XPS). It counts from the Fermi level. For a shift from a gas, the clean face's work function is added. A shift is this line less the other, so that a positive one is a higher binding energy. Its initial-state part is the change in the depth of the shell's Kohn–Sham level without a hole, and its final-state part is the rest, which is negative where the hole is better screened. Satellites, multiplets and vibrations are left out.", "method": "Plane-wave PAW DFT in VASP 6.6.1, in r²SCAN, RPBE and PBEsol, all on that one structure, with a cutoff of 450 eV, real-space projectors, Gaussian smearing of 0.15 eV, a shifted 3×3 mesh, and the Coulomb kernel cut off across the vacuum. The PAW files are Ru, O, C and H. Each energy is the difference of two self-consistent total energies, with and without the hole (ΔSCF). The hole is spherical and has no spin, and the rest of the core is frozen. The runs have no spin. The electron goes to the Fermi level. Our own classical correction, for a charge and its mirror image with the calculated dipole, takes out the repulsion of the hole's periodic images. Charges are Bader's, from critic2, and count the hole's own. They're only a rough guide to a shift, since a hole makes its atom's basin swell, and the border between two atoms of one element moves easily. So a species' gain of Bader electrons overstates what the hole draws from the slab, most of all where its atom is bonded to the surface. A bond here is a distance within about 0.4 Å of the sum of two covalent radii.", "scale": "The calculation gives only differences, so each functional is made to match one measured line of each element, which no shift depends on: Ru 3d5/2 at 280 eV from the Fermi level in ruthenium (as given by the X-Ray Data Booklet); O 1s at 539.9 eV in H2O gas (as given by Ozaki et al., 2016); C 1s at 290.84 eV in CH4 gas (as given by Wang and Chong, 2025).", "known_errors": "Our lab check was on faces of metals, clean and with atoms or small molecules. r²SCAN missed 19 measured shifts of the substrate's own top atoms by 0.07 eV on average, or 20% of their mean size (RPBE by 0.06 eV and PBEsol by 0.06 eV), and by 0.1 at most, and had the right sign in 15 of the 15 of 0.2 eV or more. It missed 34 binding energies by 0.20 eV on average, or 0.05% (RPBE by 0.26 eV and PBEsol by 0.27 eV), and by 0.7 at most. In a change of those from one species or surface to another it missed by 0.29 eV, or 23% of the changes' mean size. That met our own marks. It had no case like this one, with such a species on this sort of substrate, so these values' errors may be larger. A transition metal's own line in a compound is less sure: r²SCAN missed 6 measured shifts of Ti, Cr, Fe and Co between gases by 0.45 eV on average, or 18% (HSE06 by 0.30 eV). On the molecules by which we chose the PAW files, r²SCAN's shifts differed on average from those of all-electron PySCF, whose whole core relaxes, by 0.34 eV for Ru (5%; 3 molecules; 0.07 eV in the final-state part alone), 0.03 eV for O (2%; 8 molecules; 0.05 eV in the final-state part alone) and 0.05 eV for C (1%; 10 molecules; 0.03 eV in the final-state part alone). In tests on Al, Cu or Ru, a line moved by 0.02 eV on average and 0.07 at most with the holes twice as far apart, at the same coverage (6 holes, in PBEsol); by 0.01 eV on average and 0.02 at most with a finer k-mesh (6 holes, in PBEsol); by 0.04 eV on average and 0.14 at most with a cutoff of 600 eV and exact projectors (6 holes, in r²SCAN). At the top of a tall species the holes' distance moved one by 0.11 eV. No thicker slab of a metal was tested. No shift of a surface species from a free molecule was checked against measurements, and such a one also has the error of the face's vacuum level. The lines are for this coverage, and include the field of the species in the other cells. In three PBEsol tests outside metals, a quarter of the coverage moved a line by 0.14 to 0.37 eV, or 14 to 27% of the species' change to the vacuum level. A line also depends on its structure: bonds 0.02 Å shorter moved one molecule's Hf 4f by 0.22 eV.", "substrate": {"about": "Its own lines are of a hole in a supercell of 96 atoms of the bulk crystal, at the slab's calculated lattice. The scales' crystals have lattices of their own, so even a pure metal's line can differ a little from the one that sets its scale.", "binding_energy_eV": {"Ru 3d5/2": {"r²SCAN": 279.99, "RPBE": 280.0, "PBEsol": 279.99}}, "clean_face's_work_function_eV": {"r²SCAN": 5.21, "RPBE": 5.02, "PBEsol": 5.3}, "work_function_with_the_species_in_r²SCAN_eV": 4.51}, "lines": [{"line": "Ru 3d5/2", "atom": "Ru1", "which_is": "Ru in C8H10O2Ru, bonded to 6 C, and to 2 Ru of the surface", "atoms_like_it_with_itself": 1, "bond_lengths_ang": {"C": [1.91, 1.96, 2.19, 2.21, 2.21, 2.23], "surface Ru": [2.68, 2.69]}, "height_over_the_clean_face's_outermost_heavy_atom_ang": 1.2, "binding_energy_eV": {"r²SCAN": 280.08, "RPBE": 280.06, "PBEsol": 279.99}, "shifts": [{"from": "the substrate's own line", "eV": {"r²SCAN": 0.08, "RPBE": 0.06, "PBEsol": 0.0}, "initial-state_part_in_r²SCAN_eV": -0.4, "final-state_part_in_r²SCAN_eV": 0.48}, {"from": "free Ru(dmbd)(CO)3's Ru bonded to 7 C", "eV": {"r²SCAN": -2.11, "RPBE": -2.13, "PBEsol": -1.92}, "initial-state_part_in_r²SCAN_eV": 0.31, "final-state_part_in_r²SCAN_eV": -2.42}], "in_r²SCAN": {"bader_charge_without_and_with_the_hole_e": [0.61, 0.22], "species'_gain_of_bader_electrons_with_the_hole": 1.0, "correction_for_the_hole's_images_already_included_eV": -0.01}}, {"line": "O 1s", "atom": "O2", "which_is": "O in C8H10O2Ru, bonded to C, and to Ru of the surface", "atoms_like_it_with_itself": 2, "bond_lengths_ang": {"C": [1.24], "surface Ru": [2.15]}, "height_over_the_clean_face's_outermost_heavy_atom_ang": 0.9, "binding_energy_eV": {"r²SCAN": 531.02, "RPBE": 531.03, "PBEsol": 531.17}, "shifts": [{"from": "free Ru(dmbd)(CO)3's O bonded to C", "eV": {"r²SCAN": -2.94, "RPBE": -2.93, "PBEsol": -2.7}, "initial-state_part_in_r²SCAN_eV": 0.05, "final-state_part_in_r²SCAN_eV": -2.99}], "in_r²SCAN": {"bader_charge_without_and_with_the_hole_e": [-1.11, -0.74], "species'_gain_of_bader_electrons_with_the_hole": 0.87, "range_of_the_like_atoms'_initial-state_shifts_from_this_one_eV": [0.0, 0.05], "correction_for_the_hole's_images_already_included_eV": 0.0}}, {"line": "C 1s", "atom": "C3", "which_is": "C in C8H10O2Ru, bonded to O and Ru, and to 3 Ru of the surface", "atoms_like_it_with_itself": 2, "bond_lengths_ang": {"O": [1.24], "Ru": [1.96], "surface Ru": [2.18, 2.24, 2.26]}, "height_over_the_clean_face's_outermost_heavy_atom_ang": 0.5, "binding_energy_eV": {"r²SCAN": 285.35, "RPBE": 285.34, "PBEsol": 285.55}, "shifts": [{"from": "free Ru(dmbd)(CO)3's C bonded to O and Ru", "eV": {"r²SCAN": -2.45, "RPBE": -2.33, "PBEsol": -2.15}, "initial-state_part_in_r²SCAN_eV": 0.71, "final-state_part_in_r²SCAN_eV": -3.16}], "in_r²SCAN": {"bader_charge_without_and_with_the_hole_e": [0.52, -0.19], "species'_gain_of_bader_electrons_with_the_hole": 1.09, "correction_for_the_hole's_images_already_included_eV": 0.0}}, {"line": "C 1s", "atom": "C4", "which_is": "C in CO, bonded to O, and to Ru of the surface", "atoms_like_it_with_itself": 1, "bond_lengths_ang": {"O": [1.15], "surface Ru": [1.88]}, "height_over_the_clean_face's_outermost_heavy_atom_ang": 0.8, "binding_energy_eV": {"r²SCAN": 285.58, "RPBE": 285.43, "PBEsol": 285.65}, "shifts": [{"from": "free Ru(dmbd)(CO)3's C bonded to O and Ru", "eV": {"r²SCAN": -2.22, "RPBE": -2.24, "PBEsol": -2.05}, "initial-state_part_in_r²SCAN_eV": 0.45, "final-state_part_in_r²SCAN_eV": -2.67}], "in_r²SCAN": {"bader_charge_without_and_with_the_hole_e": [0.94, 0.26], "species'_gain_of_bader_electrons_with_the_hole": 1.11, "correction_for_the_hole's_images_already_included_eV": 0.0}}, {"line": "O 1s", "atom": "O5", "which_is": "O in CO, bonded to C", "atoms_like_it_with_itself": 1, "bond_lengths_ang": {"C": [1.15]}, "height_over_the_clean_face's_outermost_heavy_atom_ang": 1.9, "binding_energy_eV": {"r²SCAN": 531.93, "RPBE": 531.89, "PBEsol": 531.98}, "shifts": [{"from": "free Ru(dmbd)(CO)3's O bonded to C", "eV": {"r²SCAN": -2.02, "RPBE": -2.07, "PBEsol": -1.9}, "initial-state_part_in_r²SCAN_eV": 0.36, "final-state_part_in_r²SCAN_eV": -2.38}], "in_r²SCAN": {"bader_charge_without_and_with_the_hole_e": [-1.14, -0.72], "species'_gain_of_bader_electrons_with_the_hole": 0.97, "correction_for_the_hole's_images_already_included_eV": -0.01}}, {"line": "C 1s", "atom": "C6", "which_is": "C in C8H10O2Ru, bonded to 2 H, C and Ru", "atoms_like_it_with_itself": 2, "bond_lengths_ang": {"H": [1.08, 1.09], "C": [1.42], "Ru": [2.19]}, "height_over_the_clean_face's_outermost_heavy_atom_ang": 3.1, "binding_energy_eV": {"r²SCAN": 283.45, "RPBE": 283.53, "PBEsol": 283.6}, "shifts": [{"from": "free Ru(dmbd)(CO)3's C bonded to 2 H, C and Ru", "eV": {"r²SCAN": -1.16, "RPBE": -1.21, "PBEsol": -1.06}, "initial-state_part_in_r²SCAN_eV": 0.86, "final-state_part_in_r²SCAN_eV": -2.02}], "in_r²SCAN": {"bader_charge_without_and_with_the_hole_e": [-0.11, -1.2], "species'_gain_of_bader_electrons_with_the_hole": 0.87, "range_of_the_like_atoms'_initial-state_shifts_from_this_one_eV": [0.0, 0.06], "correction_for_the_hole's_images_already_included_eV": -0.05}}, {"line": "C 1s", "atom": "C7", "which_is": "C in C8H10O2Ru, bonded to 3 C and Ru", "atoms_like_it_with_itself": 2, "bond_lengths_ang": {"C": [1.42, 1.44, 1.5], "Ru": [2.21]}, "height_over_the_clean_face's_outermost_heavy_atom_ang": 3.3, "binding_energy_eV": {"r²SCAN": 284.46, "RPBE": 284.48, "PBEsol": 284.6}, "shifts": [{"from": "free Ru(dmbd)(CO)3's C bonded to 3 C and Ru", "eV": {"r²SCAN": -1.35, "RPBE": -1.4, "PBEsol": -1.24}, "initial-state_part_in_r²SCAN_eV": 0.64, "final-state_part_in_r²SCAN_eV": -1.99}], "in_r²SCAN": {"bader_charge_without_and_with_the_hole_e": [-0.12, -1.21], "species'_gain_of_bader_electrons_with_the_hole": 0.87, "correction_for_the_hole's_images_already_included_eV": -0.05}}, {"line": "C 1s", "atom": "C8", "which_is": "C in C8H10O2Ru, bonded to 3 H and C", "atoms_like_it_with_itself": 2, "bond_lengths_ang": {"H": [1.09, 1.09, 1.09], "C": [1.5]}, "height_over_the_clean_face's_outermost_heavy_atom_ang": 3.0, "binding_energy_eV": {"r²SCAN": 284.39, "RPBE": 284.46, "PBEsol": 284.41}, "shifts": [{"from": "free Ru(dmbd)(CO)3's C bonded to 3 H and C", "eV": {"r²SCAN": -1.32, "RPBE": -1.34, "PBEsol": -1.2}, "initial-state_part_in_r²SCAN_eV": 0.31, "final-state_part_in_r²SCAN_eV": -1.63}], "in_r²SCAN": {"bader_charge_without_and_with_the_hole_e": [0.01, -1.11], "species'_gain_of_bader_electrons_with_the_hole": 0.74, "range_of_the_like_atoms'_initial-state_shifts_from_this_one_eV": [0.0, 0.12], "correction_for_the_hole's_images_already_included_eV": -0.11}}, {"line": "Ru 3d5/2", "atom": "Ru9", "which_is": "surface Ru bonded to O and 9 Ru, and to C and Ru of the species", "atoms_like_it_with_itself": 2, "bond_lengths_ang": {"O": [2.02], "Ru": "2.60 to 2.82", "species C": [2.33], "species Ru": [2.68]}, "height_over_the_clean_face's_outermost_heavy_atom_ang": -1.1, "binding_energy_eV": {"r²SCAN": 280.08, "RPBE": 280.09, "PBEsol": 280.09}, "shifts": [{"from": "the substrate's own line", "eV": {"r²SCAN": 0.08, "RPBE": 0.09, "PBEsol": 0.1}, "initial-state_part_in_r²SCAN_eV": 0.1, "final-state_part_in_r²SCAN_eV": -0.02}], "in_r²SCAN": {"bader_charge_without_and_with_the_hole_e": [0.25, -0.07], "correction_for_the_hole's_images_already_included_eV": 0.0}}, {"line": "Ru 3d5/2", "atom": "Ru10", "which_is": "surface Ru bonded to 9 Ru, and to O and C of the species", "atoms_like_it_with_itself": 2, "bond_lengths_ang": {"Ru": "2.55 to 2.73", "species O": [2.18], "species C": [2.29]}, "height_over_the_clean_face's_outermost_heavy_atom_ang": -1.2, "binding_energy_eV": {"r²SCAN": 279.77, "RPBE": 279.79, "PBEsol": 279.81}, "shifts": [{"from": "the substrate's own line", "eV": {"r²SCAN": -0.22, "RPBE": -0.2, "PBEsol": -0.18}, "initial-state_part_in_r²SCAN_eV": -0.19, "final-state_part_in_r²SCAN_eV": -0.03}], "in_r²SCAN": {"bader_charge_without_and_with_the_hole_e": [0.18, -0.13], "correction_for_the_hole's_images_already_included_eV": 0.0}}, {"line": "Ru 3d5/2", "atom": "Ru11", "which_is": "surface Ru bonded to O and 9 Ru, and to 2 C of the species", "atoms_like_it_with_itself": 1, "bond_lengths_ang": {"O": [2.03], "Ru": "2.63 to 2.85", "species C": [2.18, 2.2]}, "height_over_the_clean_face's_outermost_heavy_atom_ang": -0.9, "binding_energy_eV": {"r²SCAN": 280.25, "RPBE": 280.26, "PBEsol": 280.25}, "shifts": [{"from": "the substrate's own line", "eV": {"r²SCAN": 0.26, "RPBE": 0.26, "PBEsol": 0.26}, "initial-state_part_in_r²SCAN_eV": 0.25, "final-state_part_in_r²SCAN_eV": 0.01}], "in_r²SCAN": {"bader_charge_without_and_with_the_hole_e": [0.39, 0.06], "correction_for_the_hole's_images_already_included_eV": 0.0}}, {"line": "Ru 3d5/2", "atom": "Ru12", "which_is": "surface Ru bonded to 9 Ru, and to C of the species", "atoms_like_it_with_itself": 1, "bond_lengths_ang": {"Ru": "2.66 to 2.71", "species C": [1.88]}, "height_over_the_clean_face's_outermost_heavy_atom_ang": -1.1, "binding_energy_eV": {"r²SCAN": 279.8, "RPBE": 279.82, "PBEsol": 279.8}, "shifts": [{"from": "the substrate's own line", "eV": {"r²SCAN": -0.2, "RPBE": -0.18, "PBEsol": -0.19}, "initial-state_part_in_r²SCAN_eV": -0.41, "final-state_part_in_r²SCAN_eV": 0.21}], "in_r²SCAN": {"bader_charge_without_and_with_the_hole_e": [0.11, -0.2], "correction_for_the_hole's_images_already_included_eV": 0.0}}], "agreement_of_the_functionals": {"shifts_whose_sign_they_agree_on": 11, "shifts_whose_sign_they_disagree_on": 0, "other_shifts_within_0.1_eV_of_zero_in_one_or_more": 2, "their_mean_span": "0.13 eV, or 10% of the shifts' mean size"}, "clean_face's_top_atoms'_binding_energies_in_r²SCAN_eV": ["O bonded to 3 Ru, 0.0 Å deep: 530.12", "Ru bonded to O and 9 Ru, 1.1 Å deep: 280.10", "Ru bonded to 9 Ru, 1.2 Å deep: 279.49", "Ru bonded to 12 Ru, 3.2 Å deep: 280.20"], "structure": {"about": "In Å, with z along the outward normal. The atoms with lines are numbered, and the rest of the species and the slab's nearest atoms follow.", "cell_ang": [[10.788, 0.0, 0.0], [-5.394, 9.343, 0.0], [0.0, 0.0, 23.0]], "atoms": ["Ru1 0.00 0.00 0.00", "O2 2.67 -1.38 -0.28", "C3 1.66 -0.79 -0.68", "C4 -5.16 3.24 -0.42", "O5 -5.16 3.27 0.73", "C6 0.78 -0.69 1.93", "C7 -0.04 0.45 2.16", "C8 -2.30 1.58 1.82", "Ru9 -1.10 0.85 -2.29", "Ru10 0.22 3.24 -2.39", "Ru11 1.52 0.86 -2.10", "Ru12 -5.17 3.21 -2.29", "C 0.53 1.69 2.78", "C -1.39 0.39 1.69", "C -1.81 -0.77 0.99", "H 1.84 -0.59 2.12", "H 0.39 -1.70 2.02", "H 1.61 1.72 2.66", "H 0.10 2.60 2.36", "H 0.32 1.68 3.86", "H -1.87 2.49 1.41", "H -2.49 1.77 2.88", "H -3.25 1.40 1.33", "H -2.79 -0.74 0.52", "H -1.48 -1.77 1.28", "C 0.21 1.80 -0.61", "O 0.17 2.97 -0.22", "O -2.56 1.70 -1.19", "O 3.07 1.74 -1.12", "Ru 2.95 -1.47 -2.40", "Ru 0.22 -1.43 -2.27", "Ru -1.14 4.00 -4.40", "Ru 1.59 4.01 -4.40", "Ru 0.23 1.62 -4.41", "Ru -1.09 -0.66 -4.41", "Ru -3.80 4.01 -4.43", "Ru -6.55 4.01 -4.43", "Ru -5.17 1.62 -4.43", "Ru -2.45 -1.44 -2.39", "Ru -3.74 5.49 -2.33", "Ru -1.20 5.50 -2.33", "Ru -6.43 0.85 -2.32", "Ru -7.85 3.31 -2.32", "Ru -2.48 3.31 -2.34", "Ru 1.66 5.51 -2.31", "Ru -6.61 5.50 -2.32", "Ru -3.91 0.82 -2.33", "Ru -2.49 1.66 -4.48", "Ru 1.55 -0.66 -4.42", "O -5.18 6.21 -1.16", "Ru 2.92 1.66 -4.44"]}, "run_times": ["the ground state of a slab in VASP, in PBEsol and then RPBE and then r²SCAN (91 atoms): 1,410 s on 16 vCPUs (AMD EPYC).", "a core hole of a slab in VASP, in PBEsol and then RPBE and then r²SCAN, 12 runs (91 atoms): 1,377 to 5,366 s each on 16 vCPUs (AMD EPYC)."]}